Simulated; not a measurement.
{"material": "amorphous SiO₂/largely crystalline HfO₂ with an oxide layer of 75% Ra and 25% Dy", "family": "dipole layers between amorphous silica and largely crystalline hafnia", "design": {"dopant": "Ra", "codopant": "Dy", "share": 25}, "added_cations_1e14_per_cm2": {"Dy": 1.81, "Ra": 5.44}, "method": "Learned potentials made this structure. NEP89 quenched the two films, and PET-MAD relaxed them, and then, with every mass set to 25 u, melted the middle of the stack at 5000 K, held it at 3200 K for 4.5 ps, cooled it to 1400 K in 9 ps and then to 100 K, and relaxed it. r²SCAN in our DFT code at 500 eV (PAW, Γ point, dipole correction) then relaxed it for up to 12 steps, towards 0.12 eV/Å. Atoms tagged 0 stayed where the potentials put them, and those tagged 2 moved as one body. The undoped stacks' and crystalline oxides' values were calculated beforehand in our DFT code, with the same PAW files. A threshold shift is the vacuum step of a blank, which is the same stack with a layer of HfO₂, less this stack's. The learned potential is poor for open 4f shells, so it melted Y in place of Dy, and only the DFT relaxation tells the two apart. There Dy is trivalent, with its 4f electrons held in the core, so their levels are left out of the gap.", "check_against_measurements": "This method missed its check: for six elements, differences between mean shifts were 0.32 V off, where 0.25 was allowed and predicting no change gives 0.44. That supports a large change's direction, and not its size. The other quantities are unchecked. Measured with Dy alone, in other stacks: about −0.25 V from a 1 nm cap, of which an unknown share reached the interface (Van Elshocht et al., Journal of Vacuum Science and Technology B 27, 209, 2009). No measured shift was compared for Ra.", "limits": "There is no silicon channel, gate metal or fixed charge, and the layer was put at the interface by hand. The potentials have no explicit long-range electrostatics. PET-MAD's energies favour large dipoles more than r²SCAN's do, so it probably exaggerates differences between layers. The slab's free faces can set its gap. The melt's height is fixed by an assumed volume for each oxide, which the added thickness mostly repeats.", "note": "This is one small glass. Its step scatters from glass to glass by 0.6 to 1.2 V, depending on the layer, so only the mean of many is a prediction. A state's shares are as our DFT code divides it among the atoms, and another division would give other shares.", "caution": "Some of these results are doubtful; see the notes after them.", "zero_of_the_shifts": "The blank only adds HfO₂ to HfO₂, which should shift nothing, yet its vacuum step lies 0.26 ± 0.05 V from that of the stack with no layer, for an unknown cause. So the zero of these shifts is unsure by about that much, and those from the blank were mostly more negative than the measured ones.", "threshold_shift_of_all_cells_V": {"mean": -1.025, "standard_error": 0.08, "cells": 124, "mean_from_the_stack_with_no_layer": -0.768}, "r2SCAN": {"vacuum_step_hafnia_less_silica_eV": 0.164, "slab_gap_eV": 3.282, "highest_filled_state_shares": {"O": 0.95, "Si": 0.0, "Hf": 0.04, "Ra": 0.0, "Dy": 0.0}, "lowest_empty_state_shares": {"O": 0.65, "Si": 0.18, "Hf": 0.03, "Ra": 0.09, "Dy": 0.05}, "threshold_shift_V": -1.781, "largest_force_left_eV_per_angstrom": 0.113, "dopants": {"Dy": {"effective_coordination_number": 3.71, "oxygen_bond_angstrom": 2.156, "share_of_its_oxygens_on_Si": 0.62, "share_of_its_oxygens_on_Hf": 0.25}, "Ra": {"effective_coordination_number": 5.24, "oxygen_bond_angstrom": 2.76, "share_of_its_oxygens_on_Si": 0.2, "share_of_its_oxygens_on_Hf": 0.88}}, "Si_O_Si_bridges": 43, "oxygens_on_one_Si": 10, "O_O_bonds": 0}, "structure_from_the_learned_potentials": {"cell_angstrom": [10.5, 10.5, 30.0], "elements": "O O O O Si O Si O O O O O Si O O Si Si Si O Si Si O O O Si O Si O O Si O O O Si O O O O O Si Si O O Si O O O O O Si Si O O O O O O Si Si O Si O O O Si Si O O Si O O Si O O Hf Hf O O O O O O O O O Hf Hf O Hf O Hf Hf Hf Hf O O Hf O Hf O O O O O O O O Hf Hf O Hf Hf Hf O O O Hf O O O O O O Hf O Hf O O O O O O Hf Hf O O O Hf O O O O Hf Hf O Ra O Ra Dy O O Ra Ra O O Ra O Dy O Ra O", "tags": "10110000110111101011100100001110110111110001000101110100000011100101001011211212112221121211122221221211121222221122222121121111121221211112221211111111111111111", "positions_angstrom": [[6.824, 4.872, 14.669], [8.443, 6.073, 7.926], [5.774, 7.2, 13.823], [5.295, 10.176, 12.11], [9.724, 2.888, 8.408], [2.887, 0.908, 8.112], [4.263, 3.494, 7.08], [10.034, 6.24, 5.916], [0.992, 8.876, 10.147], [0.5, 0.035, 14.334], [4.219, 4.968, 6.413], [10.059, 6.734, 10.381], [3.102, 1.984, 9.373], [5.495, 5.294, 9.695], [3.056, 5.115, 10.59], [7.697, 0.242, 5.937], [0.714, 2.626, 11.416], [8.454, 5.959, 6.293], [7.602, 1.16, 11.574], [2.324, 5.223, 12.011], [6.12, 6.273, 15.076], [3.634, 6.554, 8.275], [2.22, 6.694, 6.11], [9.582, 3.008, 11.557], [1.938, 1.7, 7.026], [7.77, 4.581, 5.703], [6.352, 8.117, 6.197], [4.83, 7.526, 6.053], [7.953, 5.55, 10.504], [6.882, 10.16, 11.517], [7.237, 3.212, 10.01], [3.028, 2.708, 6.324], [8.926, 8.865, 9.165], [9.128, 5.73, 9.39], [8.655, 2.882, 7.22], [9.286, 1.73, 9.481], [7.709, 9.391, 12.617], [1.327, 3.912, 12.251], [1.72, 2.472, 10.16], [8.357, 2.275, 10.685], [7.491, 9.409, 8.58], [9.236, 10.458, 5.494], [0.541, 7.594, 8.011], [1.109, 10.25, 12.873], [6.641, 9.567, 5.465], [3.904, 3.24, 8.672], [10.012, 4.357, 9.042], [6.712, 9.782, 9.964], [6.643, 8.289, 7.78], [4.108, 6.156, 9.794], [6.615, 4.613, 10.626], [2.784, 10.248, 12.606], [7.672, 0.173, 7.571], [1.514, 6.665, 12.001], [0.144, 10.117, 7.778], [0.609, 8.67, 5.61], [5.844, 3.1, 6.909], [0.024, 8.908, 8.859], [0.727, 7.261, 6.411], [7.322, 1.73, 5.385], [0.56, 7.722, 11.229], [0.883, 6.429, 15.586], [4.216, 7.403, 10.788], [1.306, 0.767, 5.854], [0.179, 10.134, 6.148], [4.052, 0.774, 12.08], [0.671, 2.4, 7.826], [6.179, 4.257, 12.12], [3.73, 6.478, 6.677], [7.495, 7.1, 5.651], [3.924, 1.23, 10.546], [7.357, 3.101, 6.292], [7.143, 7.054, 16.063], [6.312, 4.368, 18.247], [7.503, 7.191, 24.187], [4.439, 3.957, 17.327], [10.467, 8.857, 20.774], [8.651, 1.942, 24.615], [4.787, 5.893, 15.976], [8.977, 3.693, 22.802], [2.016, 2.02, 20.377], [4.95, 1.852, 20.982], [3.4, 5.438, 24.612], [1.003, 3.689, 22.609], [0.964, 8.941, 24.567], [6.514, 0.312, 20.513], [0.65, 3.496, 20.514], [8.652, 8.94, 24.615], [5.885, 3.697, 20.329], [6.251, 3.694, 22.602], [6.362, 7.475, 20.522], [5.94, 3.2, 13.871], [2.833, 6.234, 15.221], [7.503, 3.692, 24.188], [3.406, 8.945, 24.611], [6.21, 8.943, 24.556], [4.842, 8.944, 23.082], [3.153, 5.353, 13.402], [10.094, 8.942, 23.093], [3.405, 1.942, 24.611], [0.441, 3.616, 18.568], [3.722, 3.692, 22.794], [8.981, 5.117, 17.133], [3.174, 8.067, 14.716], [4.963, 8.916, 20.995], [3.727, 7.192, 22.802], [3.492, 2.039, 17.459], [4.842, 1.944, 23.081], [7.506, 0.19, 24.188], [0.961, 1.943, 24.57], [10.094, 1.943, 23.094], [2.256, 3.69, 24.192], [0.689, 0.265, 20.218], [7.27, 2.131, 19.976], [8.975, 7.195, 22.797], [6.206, 5.443, 24.559], [2.256, 7.192, 24.192], [6.253, 7.19, 22.6], [1.005, 7.195, 22.608], [5.196, 5.559, 20.95], [3.726, 0.194, 22.795], [8.2, 10.269, 15.913], [8.732, 7.705, 18.272], [2.26, 0.191, 24.193], [0.367, 8.828, 12.469], [9.682, 7.128, 19.966], [0.64, 6.671, 18.626], [2.473, 10.153, 19.439], [10.032, 1.954, 20.95], [0.958, 5.446, 24.56], [4.162, 3.531, 19.32], [8.648, 5.444, 24.611], [4.839, 5.441, 23.084], [7.443, 6.168, 17.925], [6.21, 1.945, 24.555], [7.563, 9.093, 20.409], [5.778, 7.31, 18.606], [3.638, 1.383, 19.338], [5.371, 0.285, 18.887], [8.978, 0.192, 22.802], [1.004, 0.191, 22.612], [6.253, 0.191, 22.602], [0.501, 5.054, 17.191], [10.09, 5.445, 23.087], [7.551, 2.202, 14.184], [2.192, 2.114, 15.278], [10.366, 5.394, 20.93], [10.402, 8.908, 16.748], [8.638, 0.356, 13.999], [7.853, 6.088, 20.017], [0.684, 1.137, 12.092], [5.795, 9.356, 16.764], [8.607, 2.278, 17.618], [10.332, 0.416, 18.493], [4.904, 3.102, 15.57], [9.389, 5.071, 14.016], [2.674, 4.92, 16.932], [4.233, 8.125, 12.78], [4.336, 1.959, 13.094], [2.82, 7.511, 20.096], [0.263, 3.679, 15.658]]}, "structure_after_r2SCAN": {"cell_angstrom": [10.5, 10.5, 30.0], "elements": "O O O O Si O Si O O O O O Si O O Si Si Si O Si Si O O O Si O Si O O Si O O O Si O O O O O Si Si O O Si O O O O O Si Si O O O O O O Si Si O Si O O O Si Si O O Si O O Si O O Hf Hf O O O O O O O O O Hf Hf O Hf O Hf Hf Hf Hf O O Hf O Hf O O O O O O O O Hf Hf O Hf Hf Hf O O O Hf O O O O O O Hf O Hf O O O O O O Hf Hf O O O Hf O O O O Hf Hf O Ra O Ra Dy O O Ra Ra O O Ra O Dy O Ra O", "tags": "10110000110111101011100100001110110111110001000101110100000011100101001011211212112221121211122221221211121222221122222121121111121221211112221211111111111111111", "positions_angstrom": [[6.966, 4.878, 14.423], [8.443, 6.073, 7.926], [5.962, 7.264, 13.782], [5.379, 10.142, 12.103], [9.724, 2.888, 8.408], [2.887, 0.908, 8.112], [4.263, 3.494, 7.08], [10.034, 6.24, 5.916], [1.023, 8.876, 10.112], [0.694, 0.013, 14.326], [4.219, 4.968, 6.413], [10.068, 6.775, 10.329], [3.129, 1.969, 9.382], [5.537, 5.306, 9.585], [3.103, 5.088, 10.553], [7.697, 0.242, 5.937], [0.77, 2.613, 11.429], [8.454, 5.959, 6.293], [7.557, 1.218, 11.495], [2.385, 5.215, 11.983], [6.341, 6.262, 14.978], [3.634, 6.554, 8.275], [2.22, 6.694, 6.11], [9.642, 2.989, 11.535], [1.938, 1.7, 7.026], [7.77, 4.581, 5.703], [6.352, 8.117, 6.197], [4.83, 7.526, 6.053], [7.948, 5.587, 10.498], [6.959, 10.179, 11.511], [7.333, 3.259, 9.92], [3.028, 2.708, 6.324], [8.928, 8.86, 9.131], [9.132, 5.737, 9.402], [8.655, 2.882, 7.22], [9.306, 1.712, 9.457], [7.872, 9.443, 12.559], [1.417, 3.887, 12.253], [1.754, 2.455, 10.151], [8.396, 2.296, 10.661], [7.491, 9.409, 8.58], [9.236, 10.458, 5.494], [0.541, 7.594, 8.011], [1.218, 10.235, 12.846], [6.641, 9.567, 5.465], [3.904, 3.24, 8.672], [10.012, 4.357, 9.042], [6.736, 9.779, 9.959], [6.643, 8.289, 7.78], [4.145, 6.144, 9.783], [6.626, 4.612, 10.555], [2.874, 10.222, 12.555], [7.672, 0.173, 7.571], [1.503, 6.607, 11.934], [0.144, 10.117, 7.778], [0.609, 8.67, 5.61], [5.844, 3.1, 6.909], [0.024, 8.908, 8.859], [0.727, 7.261, 6.411], [7.322, 1.73, 5.385], [0.599, 7.718, 11.201], [1.124, 6.376, 15.55], [4.261, 7.38, 10.777], [1.306, 0.767, 5.854], [0.179, 10.134, 6.148], [4.14, 0.739, 12.051], [0.671, 2.4, 7.826], [6.082, 4.186, 11.977], [3.73, 6.478, 6.677], [7.495, 7.1, 5.651], [3.987, 1.204, 10.514], [7.357, 3.101, 6.292], [7.444, 6.938, 15.949], [6.619, 4.309, 18.171], [7.89, 7.189, 24.14], [4.705, 3.936, 17.302], [10.838, 8.834, 20.725], [9.038, 1.94, 24.567], [5.035, 5.892, 15.91], [9.364, 3.691, 22.754], [2.362, 2.024, 20.288], [5.292, 1.822, 20.932], [3.787, 5.436, 24.565], [1.39, 3.687, 22.562], [1.351, 8.939, 24.52], [6.853, 0.268, 20.461], [0.992, 3.478, 20.478], [9.039, 8.938, 24.568], [6.229, 3.678, 20.257], [6.638, 3.692, 22.555], [6.672, 7.439, 20.45], [6.081, 3.183, 13.789], [3.055, 6.2, 15.212], [7.89, 3.689, 24.141], [3.793, 8.943, 24.564], [6.597, 8.941, 24.509], [5.229, 8.942, 23.034], [3.27, 5.448, 13.316], [10.481, 8.94, 23.045], [3.792, 1.94, 24.563], [0.674, 3.59, 18.564], [4.109, 3.689, 22.746], [9.263, 5.032, 17.013], [3.361, 8.053, 14.739], [5.335, 8.922, 20.946], [4.114, 7.19, 22.754], [3.861, 2.014, 17.424], [5.229, 1.941, 23.034], [7.893, 0.188, 24.141], [1.348, 1.941, 24.522], [10.481, 1.94, 23.046], [2.643, 3.688, 24.144], [1.055, 0.249, 20.174], [7.608, 2.11, 19.974], [9.362, 7.193, 22.749], [6.593, 5.44, 24.512], [2.643, 7.189, 24.145], [6.64, 7.188, 22.553], [1.392, 7.192, 22.56], [5.536, 5.55, 20.902], [4.113, 0.192, 22.747], [8.482, 10.301, 15.887], [9.034, 7.649, 18.179], [2.647, 0.189, 24.146], [0.452, 8.829, 12.431], [9.99, 7.126, 19.899], [0.938, 6.647, 18.56], [2.828, 10.135, 19.397], [10.395, 1.935, 20.915], [1.345, 5.444, 24.513], [4.486, 3.516, 19.288], [9.035, 5.442, 24.564], [5.226, 5.439, 23.036], [7.769, 6.118, 17.841], [6.597, 1.942, 24.508], [7.913, 9.046, 20.348], [6.113, 7.254, 18.532], [3.999, 1.337, 19.295], [5.738, 0.265, 18.82], [9.366, 0.189, 22.755], [1.391, 0.188, 22.565], [6.64, 0.189, 22.555], [0.78, 4.996, 17.18], [10.477, 5.443, 23.04], [7.696, 2.18, 14.083], [2.504, 2.014, 15.265], [10.734, 5.409, 20.89], [10.748, 8.892, 16.721], [8.844, 0.358, 13.993], [8.182, 6.048, 19.945], [0.745, 1.116, 12.075], [6.169, 9.254, 16.745], [8.948, 2.202, 17.65], [10.68, 0.357, 18.481], [5.043, 3.171, 15.445], [9.591, 5.005, 14.171], [2.944, 4.909, 16.93], [4.353, 8.09, 12.796], [4.426, 1.91, 13.068], [3.082, 7.48, 20.177], [0.607, 3.593, 15.664]]}, "notes_on_the_results": {"known_limit": "Where our DFT code holds a lanthanide's 4f shell in the core, it uses pslibrary's PAW files with an added f projector. That projector was set by agreement with VASP, so a repeat in VASP isn't wholly independent. "}, "run_times": ["melt and quench of 2 cells with the learned potential PET-MAD, 64 runs (161 atoms): 2,037 to 5,938 s each on 4 vCPUs (AMD EPYC, Intel Xeon).", "r²SCAN relaxation in our DFT code, 127 runs (161 atoms): 320 to 2,757 s each on 16 vCPUs (AMD EPYC, Intel Xeon).", "HSE06 single point in our DFT code, 4 runs (161 atoms): 553 to 1,303 s each on 16 vCPUs (AMD EPYC, Intel Xeon)."]}